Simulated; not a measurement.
{"series": "Ge in conducting carbides, on a metal's site", "what_changes": "the host", "about": "These values are gathered from the members' own records, and the series may have further members that aren't given here. A pair of members is compared in the methods that have both. The methods disagree on it if two put it in opposite orders, each by more than any stated margin, and it's otherwise too close to tell if one is within that margin. Signs are counted likewise. A percentage is null where the mean size is within the margin. Agreement between methods doesn't show that they're right.", "quantities": [{"quantity": "the solution energy from the guest's element, with the replaced atom going to its own pure element, in eV", "methods_and_checks": [{"for": ["TiC (Ti site)", "Ti₂AlC (Al site)", "Ti₂AlC (Ti site)", "Ti₃SiC₂ (Ti site)", "V₂AlC (Al site)", "V₂AlC (V site)", "ZrC (Zr site)", "NbC (Nb site)", "Mo₂C (Mo site)", "hexagonal MoC (Mo site)", "HfC (Hf site)", "TaC (Ta site)", "Ta₂AlC (Al site)", "Ta₂AlC (Ta site)", "Ta₂C (Ta site)", "WC (W site)", "W₂C (W site)"], "about": "Calculated in the DFT code at 0 K, at r²SCAN's structures, which began from a learned potential's search. The other methods are single points. These solution energies haven't been checked against measurements."}, {"for": ["VC (V site)"], "about": "The other methods are single points. These solution energies haven't been checked against measurements."}], "members": [{"member": "TiC (Ti site)", "r²SCAN": 6.28, "PBEsol": 5.99, "RPBE": 5.93, "optB86b-vdW": 6.11}, {"member": "Ti₂AlC (Al site)", "r²SCAN": -0.48, "PBEsol": -0.69, "RPBE": -0.47, "optB86b-vdW": -0.62}, {"member": "Ti₂AlC (Ti site)", "r²SCAN": 3.96, "PBEsol": 3.54, "RPBE": 3.67, "optB86b-vdW": 3.63}, {"member": "Ti₃SiC₂ (Ti site)", "r²SCAN": 4.96, "PBEsol": 4.59, "RPBE": 4.61, "optB86b-vdW": 4.68}, {"member": "VC (V site)"}, {"member": "V₂AlC (Al site)", "r²SCAN": 0.21, "PBEsol": -0.08, "RPBE": 0.15, "optB86b-vdW": 0.01}, {"member": "V₂AlC (V site)", "r²SCAN": 4.13, "PBEsol": 3.82, "RPBE": 3.9, "optB86b-vdW": 3.89}, {"member": "ZrC (Zr site)", "r²SCAN": 6.86, "PBEsol": 6.5, "RPBE": 6.43, "optB86b-vdW": 6.58}, {"member": "NbC (Nb site)", "note": "Its own record lists a doubt.", "r²SCAN": 4.79, "PBEsol": 4.48, "RPBE": 4.45, "optB86b-vdW": 4.51}, {"member": "Mo₂C (Mo site)", "r²SCAN": 2.97, "PBEsol": 2.75, "RPBE": 2.83, "optB86b-vdW": 2.81}, {"member": "hexagonal MoC (Mo site)", "r²SCAN": 5.27, "PBEsol": 4.95, "RPBE": 4.95, "optB86b-vdW": 5.03}, {"member": "HfC (Hf site)", "r²SCAN": 6.91, "PBEsol": 6.53, "RPBE": 6.44, "optB86b-vdW": 6.61}, {"member": "TaC (Ta site)", "r²SCAN": 4.81, "PBEsol": 4.55, "RPBE": 4.49, "optB86b-vdW": 4.56}, {"member": "Ta₂AlC (Al site)", "r²SCAN": 0.47, "PBEsol": 0.15, "RPBE": 0.39, "optB86b-vdW": 0.25}, {"member": "Ta₂AlC (Ta site)", "r²SCAN": 4.19, "PBEsol": 4.07, "RPBE": 3.93, "optB86b-vdW": 3.97}, {"member": "Ta₂C (Ta site)", "r²SCAN": 3.53, "PBEsol": 3.18, "RPBE": 3.3, "optB86b-vdW": 3.22}, {"member": "WC (W site)", "r²SCAN": 5.7, "PBEsol": 5.39, "RPBE": 5.35, "optB86b-vdW": 5.47}, {"member": "W₂C (W site)", "r²SCAN": 3.05, "PBEsol": 2.82, "RPBE": 2.89, "optB86b-vdW": 2.87}]}, {"quantity": "the migration barrier of the guest and a vacancy as a pair, along the easiest direction, in eV", "methods_and_checks": [{"for": ["Ti₂AlC (Al site)", "V₂AlC (Al site)", "ZrC (Zr site)", "NbC (Nb site)", "Mo₂C (Mo site)", "hexagonal MoC (Mo site)", "HfC (Hf site)", "Ta₂AlC (Al site)", "Ta₂C (Ta site)", "WC (W site)", "W₂C (W site)"], "about": "Calculated in the DFT code at 0 K, at r²SCAN's structures, which began from a learned potential's search. The other methods are single points. In compounds, activation energies were on average 51% off the measured ones, and 9 of 10 were too high. That misses our mark for the values."}, {"for": ["VC (V site)"], "about": "The other methods are single points. In compounds, activation energies were on average 51% off the measured ones, and 9 of 10 were too high. That misses our mark for the values."}], "members": [{"member": "Ti₂AlC (Al site)", "r²SCAN": 0.93, "PBEsol": 0.91, "RPBE": 0.86, "optB86b-vdW": 0.85}, {"member": "VC (V site)"}, {"member": "V₂AlC (Al site)", "r²SCAN": 0.91, "PBEsol": 0.85, "RPBE": 0.8, "optB86b-vdW": 0.8}, {"member": "ZrC (Zr site)", "note": "Its own record lists a doubt.", "r²SCAN": 4.41, "PBEsol": 4.67, "RPBE": 4.22, "optB86b-vdW": 4.59}, {"member": "NbC (Nb site)", "note": "Its own record lists a doubt.", "r²SCAN": 4.0, "PBEsol": 4.44, "RPBE": 4.0, "optB86b-vdW": 4.27}, {"member": "Mo₂C (Mo site)", "note": "Its own record lists a doubt.", "r²SCAN": 3.08, "PBEsol": 2.97, "RPBE": 2.95, "optB86b-vdW": 2.94}, {"member": "hexagonal MoC (Mo site)", "note": "Its own record lists a doubt.", "r²SCAN": 2.81, "PBEsol": 2.88, "optB86b-vdW": 2.88}, {"member": "HfC (Hf site)", "note": "Its own record lists a doubt.", "r²SCAN": 5.09, "PBEsol": 5.74, "RPBE": 5.17, "optB86b-vdW": 5.26}, {"member": "Ta₂AlC (Al site)", "r²SCAN": 0.75, "PBEsol": 0.74, "RPBE": 0.7, "optB86b-vdW": 0.7}, {"member": "Ta₂C (Ta site)", "r²SCAN": 4.52, "PBEsol": 4.27, "RPBE": 4.31, "optB86b-vdW": 4.27}, {"member": "WC (W site)", "r²SCAN": 3.47, "PBEsol": 3.49, "RPBE": 3.34, "optB86b-vdW": 3.49}, {"member": "W₂C (W site)", "r²SCAN": 3.31, "PBEsol": 3.16, "RPBE": 3.12, "optB86b-vdW": 3.14}]}, {"quantity": "the activation energy at a fixed concentration of vacancies, in eV", "methods_and_checks": [{"for": ["Ti₂AlC (Al site)", "V₂AlC (Al site)", "ZrC (Zr site)", "NbC (Nb site)", "Mo₂C (Mo site)", "hexagonal MoC (Mo site)", "HfC (Hf site)", "Ta₂AlC (Al site)", "Ta₂C (Ta site)", "WC (W site)", "W₂C (W site)"], "about": "Calculated in the DFT code at 0 K, at r²SCAN's structures, which began from a learned potential's search. The other methods are single points. In compounds, activation energies were on average 51% off the measured ones, and 9 of 10 were too high. That misses our mark for the values."}, {"for": ["VC (V site)"], "about": "The other methods are single points. In compounds, activation energies were on average 51% off the measured ones, and 9 of 10 were too high. That misses our mark for the values."}], "members": [{"member": "Ti₂AlC (Al site)", "r²SCAN": 0.76, "PBEsol": 0.78, "RPBE": 0.73, "optB86b-vdW": 0.72}, {"member": "VC (V site)"}, {"member": "V₂AlC (Al site)", "r²SCAN": 0.62, "PBEsol": 0.6, "RPBE": 0.55, "optB86b-vdW": 0.56}, {"member": "ZrC (Zr site)", "note": "Its own record lists a doubt.", "r²SCAN": 1.91, "RPBE": 1.8}, {"member": "NbC (Nb site)", "note": "Its own record lists a doubt.", "r²SCAN": 3.99, "PBEsol": 4.5, "RPBE": 4.05, "optB86b-vdW": 4.33}, {"member": "Mo₂C (Mo site)", "note": "Its own record lists a doubt.", "r²SCAN": 1.83, "RPBE": 1.85, "optB86b-vdW": 1.84}, {"member": "hexagonal MoC (Mo site)", "note": "Its own record lists a doubt.", "r²SCAN": 1.98, "PBEsol": 2.38, "RPBE": 2.07, "optB86b-vdW": 2.26}, {"member": "HfC (Hf site)", "note": "Its own record lists a doubt.", "r²SCAN": 3.02, "RPBE": 2.97, "optB86b-vdW": 3.0}, {"member": "Ta₂AlC (Al site)", "r²SCAN": 0.47, "PBEsol": 0.52, "RPBE": 0.48, "optB86b-vdW": 0.49}, {"member": "Ta₂C (Ta site)", "r²SCAN": 2.85, "PBEsol": 2.89, "RPBE": 2.78, "optB86b-vdW": 2.75}, {"member": "WC (W site)", "r²SCAN": 2.59, "PBEsol": 2.85, "RPBE": 2.61, "optB86b-vdW": 2.74}, {"member": "W₂C (W site)", "r²SCAN": 1.78, "RPBE": 1.79, "optB86b-vdW": 1.81}]}, {"quantity": "the binding energy of the lowest pair of the guest and a vacancy, positive where they attract, in eV", "methods_and_checks": [{"for": ["Ti₂AlC (Al site)", "V₂AlC (Al site)", "ZrC (Zr site)", "NbC (Nb site)", "Mo₂C (Mo site)", "hexagonal MoC (Mo site)", "HfC (Hf site)", "Ta₂AlC (Al site)", "Ta₂C (Ta site)", "WC (W site)", "W₂C (W site)"], "about": "Calculated in the DFT code at 0 K, at r²SCAN's structures, which began from a learned potential's search. The other methods are single points. In compounds, activation energies were on average 51% off the measured ones, and 9 of 10 were too high. That misses our mark for the values."}, {"for": ["VC (V site)"], "about": "The other methods are single points. In compounds, activation energies were on average 51% off the measured ones, and 9 of 10 were too high. That misses our mark for the values."}], "members": [{"member": "Ti₂AlC (Al site)", "r²SCAN": 0.17, "PBEsol": 0.13, "RPBE": 0.13, "optB86b-vdW": 0.13}, {"member": "VC (V site)"}, {"member": "V₂AlC (Al site)", "r²SCAN": 0.29, "PBEsol": 0.24, "RPBE": 0.24, "optB86b-vdW": 0.24}, {"member": "ZrC (Zr site)", "note": "Its own record lists a doubt.", "r²SCAN": 2.5, "RPBE": 2.42}, {"member": "NbC (Nb site)", "note": "Its own record lists a doubt.", "r²SCAN": 0.01, "PBEsol": -0.06, "RPBE": -0.04, "optB86b-vdW": -0.06}, {"member": "Mo₂C (Mo site)", "note": "Its own record lists a doubt.", "r²SCAN": 1.25, "PBEsol": 1.03, "RPBE": 1.1, "optB86b-vdW": 1.1}, {"member": "hexagonal MoC (Mo site)", "note": "Its own record lists a doubt.", "r²SCAN": 0.83, "RPBE": 0.64, "optB86b-vdW": 0.61}, {"member": "HfC (Hf site)", "note": "Its own record lists a doubt.", "r²SCAN": 2.06}, {"member": "Ta₂AlC (Al site)", "r²SCAN": 0.28, "PBEsol": 0.22, "RPBE": 0.22, "optB86b-vdW": 0.22}, {"member": "Ta₂C (Ta site)", "r²SCAN": 1.66, "PBEsol": 1.39, "RPBE": 1.54, "optB86b-vdW": 1.52}, {"member": "WC (W site)", "r²SCAN": 0.88, "PBEsol": 0.64, "RPBE": 0.73, "optB86b-vdW": 0.75}, {"member": "W₂C (W site)", "r²SCAN": 1.53, "PBEsol": 1.29, "RPBE": 1.33, "optB86b-vdW": 1.33}]}]}